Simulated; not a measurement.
{"formula": "Cs2ZnGe3S8", "space_group": "P2_1/c", "property": "relaxed structure and ground state", "method": {"name": "SCAN", "program": "VASP 6.6.1", "in_general": "The crystal is relaxed with density functional theory in VASP, a plane-wave PAW code, using SCAN, a meta-GGA functional, with spin. DFT starts from a learned potential's guess (PET-MAD or PET-OMat) where that lies near the starting structure, and from the starting structure too where the guess goes far. A few collinear magnetic orders are tried wherever a moment survives, and the relaxation keeps the starting symmetry unless such an order lowers it. All this is at 0 K, for perfectly ordered crystals, without zero-point energy, spin–orbit coupling, a Hubbard U or long-range dispersion forces. VASP gives the energies, forces and stresses, and our own optimiser moves the atoms and the cell, with the stress corrected for the finite cutoff."}, "structure": {"cell": {"a": 7.291, "b": 17.044, "c": 15.441, "beta": 124.09}, "sites": [["Cs", "4e", 0.1686, 0.0603, 0.3922], ["Cs", "4e", 0.2238, 0.6511, 0.4476], ["Zn", "4e", 0.2018, 0.146, 0.7365], ["Ge", "4e", 0.3095, 0.6471, 0.7723], ["Ge", "4e", 0.4701, 0.0216, 0.201], ["Ge", "4e", 0.4766, 0.6848, 0.2086], ["S", "4e", 0.1858, 0.6457, 0.8727], ["S", "4e", 0.1649, 0.5439, 0.6577], ["S", "4e", 0.1672, 0.7495, 0.1594], ["S", "4e", 0.3223, 0.0328, 0.8413], ["S", "4e", 0.315, 0.238, 0.334], ["S", "4e", 0.3526, 0.1404, 0.1251], ["S", "4e", 0.3559, 0.5654, 0.1321], ["S", "4e", 0.3292, 0.1478, 0.6284]], "relaxed_in": "SCAN", "starting_structure": "a calculated one from the Open Quantum Materials Database", "before_relaxation": {"space_group": "P2_1/c", "cell": {"a": 7.311, "b": 17.079, "c": 14.728, "beta": 116.02}, "sites": [["Cs", "4e", 0.1329, 0.0613, 0.3893], ["Cs", "4e", 0.2206, 0.6509, 0.4546], ["Zn", "4e", 0.2406, 0.1464, 0.743], ["Ge", "4e", 0.2767, 0.6491, 0.7772], ["Ge", "4e", 0.4628, 0.0204, 0.2021], ["Ge", "4e", 0.4766, 0.6847, 0.2061], ["S", "4e", 0.1095, 0.6475, 0.8701], ["S", "4e", 0.1696, 0.5441, 0.6673], ["S", "4e", 0.1764, 0.7418, 0.175], ["S", "4e", 0.3317, 0.0344, 0.8494], ["S", "4e", 0.3411, 0.2457, 0.3546], ["S", "4e", 0.3617, 0.1408, 0.1315], ["S", "4e", 0.3883, 0.5632, 0.1346], ["S", "4e", 0.3928, 0.149, 0.6312]]}}, "values": {"volume_Å3_per_atom": 28.38, "density_g_per_cm3": 3.37, "formation_energy_eV_per_atom": -0.846, "band_gap_eV": 2.45, "least_direct_gap_eV": 2.45, "magnetic_order": "none"}, "notes_on_the_results": {"notes": ["Relaxed Cs₂ZnGe₃S₈: space group P2_1/c, 56 atoms in the primitive cell, 28.38 Å³ per atom, 3.37 g/cm³", "Neighbours: Cs1 has 10 S at 3.48 to 4.28 Å, 1 Zn at 4.19 Å and 3 Ge (1 at 4.26, 1 at 4.27 and 1 at 4.37 Å) [1 more S at 4.96 Å]. Cs2 has 10 S at 3.61 to 4.17 Å [1 more S at 4.55 Å]. Zn has 4 S (1 at 2.32, 2 at 2.34 and 1 at 2.35 Å) [ZnS₄ tetrahedron, angles 107 to 113°]. Ge1, Ge2 and Ge3 have 4 S at 2.16 to 2.29 Å [GeS₄ tetrahedron, angles 96 to 117°]. S1 and S5 have 1 Ge at 2.16 to 2.19 Å, 1 Zn at 2.34 Å (Ge–S–Zn 102 to 108°) and 3 Cs (2 at 3.49 to 3.68 and 1 at 4.17 to 4.28 Å). S2 and S7 have 2 Ge at 2.23 to 2.29 Å (84 to 102° apart) and 3 Cs at 3.63 to 4.07 Å. S3 and S6 have 2 Ge at 2.23 to 2.28 Å (84 to 101° apart) and 2 Cs at 3.70 to 3.90 Å. S4 has 1 Ge at 2.17 Å, 1 Zn at 2.35 Å (Ge–S–Zn 101°) and 3 Cs (1 at 3.68, 1 at 3.72 and 1 at 3.79 Å). S8 has 1 Ge at 2.18 Å, 1 Zn at 2.32 Å (Ge–S–Zn 108°) and 1 Cs at 3.48 Å. The shortest Ge–Ge distance is 3.04 Å and Zn–Ge 3.50 Å.", "DFT ends in this structure both from the starting structure and from a learned potential's guess.", "Formation energy: −0.846 eV per atom, from bcc Cs (space group Im-3m), hcp Zn (space group P6_3/mmc), Ge (space group Fd-3m) and orthorhombic S₈ (space group Fddd).", "Magnetism: no moments survive from a start with parallel spins.", "Band gap (SCAN): 2.45 eV, direct, at Γ."]}, "run_times": {"this_calculation": ["The learned potential PET-MAD, first guess at the structure, which DFT may not use (56 atoms): 15 s on 4 vCPUs (Intel Xeon).", "VASP, SCAN single point, 2 runs (56 atoms, 4 k-points, spin-polarised, light settings): 28 to 29 min each on 16 vCPUs (AMD EPYC).", "VASP, SCAN single point (56 atoms, 20 k-points): 54 min on 32 vCPUs (AMD EPYC).", "The learned potential PET-OMat, finite-difference Hessian to precondition DFT's relaxation, 3 runs (56 atoms): 19 to 29 s each on 4 vCPUs, summing to 67 s.", "VASP, SCAN relaxation, 3 runs (56 atoms): from 48 min (3 k-points, 5 steps) to 2.0 h (4 k-points, 9 steps) on 32 vCPUs, summing to 4.8 h.", "VASP, SCAN single point with band energies, unfinished (56 atoms, 8 k-points): 4.0 h on 32 vCPUs (AMD EPYC).", "VASP, SCAN single point with band energies (56 atoms, 20 k-points, bands at 58 k-points): 2.4 h on 32 vCPUs (AMD EPYC).", "Together these used 403 vCPU-hours."]}}